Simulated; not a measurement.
{"formula": "Na2CaHgF6", "space_group": "R3", "property": "Bader charges", "method": {"name": "r²SCAN, with Bader's analysis of the density", "program": "our DFT code", "known_error": "In our tests on over 100 crystals, our DFT code's and VASP's mean charges of an element differed by 0.01 e in the median, and by about 0.3 e at most, in perchlorates, where our DFT code's match a calculation with all the electrons."}, "notes": ["A Bader charge is not an oxidation state: in a salt it's usually smaller, and in an alloy it also counts how the atoms share the space.", "Our own script averages the atoms' charges, and gives any maximum of the density on a bond between two like atoms of a non-metal or metalloid to those atoms.", "The values leave out spin–orbit coupling.", "The remaining notes are on the crystal's structure and ground state.", "The gap of a halide in r²SCAN is typically 25 to 35% too narrow, by our tests.", "With spin–orbit coupling a gap in r²SCAN is usually too narrow, so it needn't be nearer the real one than the gap without."], "values": {"mean_charges_e": {"Na": 0.9, "Ca": 1.67, "Hg": 1.32, "F": -0.8}, "mean_basin_volumes_Å3": {"Na": 8.1, "Ca": 12.0, "Hg": 19.1, "F": 16.4}}, "structure": {"cell": {"a": 5.801, "c": 15.085}, "sites": [["Na", "3a", 0, 0, 0], ["Na", "3a", 0, 0, 0.4969], ["Ca", "3a", 0, 0, 0.7095], ["Hg", "3a", 0, 0, 0.2124], ["F", "9b", 0.0376, 0.672, 0.7715], ["F", "9b", 0.0422, 0.3771, 0.2732]], "relaxed_in": "r²SCAN", "starting_structure": "a calculated one from the Alexandria database"}, "ground_state": {"method": "r²SCAN", "program": "our DFT code", "energy_above_hull_meV_per_atom": 38, "magnetic_order": "none"}, "run_times": {"this_property": ["Our DFT code, r²SCAN single point with Bader charges (10 atoms, 320 k-points): 17 s on 4 vCPUs (Intel Xeon)."]}}